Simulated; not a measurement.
{"formula": "Sc4Pt2AgAu", "space_group": "R-3m", "property": "relaxed structure and formation energy", "method": {"name": "r²SCAN", "program": "dft", "known_error": "On alloys and other crystals with few anions or none in our tests, it missed measured formation enthalpies by 0.05 eV per atom and volumes by 1.5% on average. Its competing phases and elements may have used any of our builds. Put on one zero, their energies agreed within 0.13 meV per atom in nine of ten, but about one magnetic run in fifty ended in another state."}, "notes": ["A learned potential took the relaxation's first steps, and DFT finished it. No distortion of lower symmetry was looked for, except any that an order of spins or orbitals brings, so the crystal may be unstable against one.", "The values with spin–orbit coupling rest on a further run, with no atom moved. All the others leave it out.", "The hull is built from a list of measured and predicted phases of these elements, in the same method. Most of those were relaxed by a learned potential and then loosely by DFT, which in a few left the potential's cell as it was.", "In our tests the cohesive energies of 22 transition metals missed by 0.4 eV per atom on average, and a compound carries its elements' errors in proportion.", "The states at the Fermi level are averaged over about 0.1 eV.", "A label such as Sc1 counts that element's sites, in the structure's order.", "The formation energy is relative to hcp Sc (ferromagnetic in r²SCAN, unlike the real metal; the moments lower that metal by about 40 meV per Sc atom), fcc Pt, fcc Ag and fcc Au.", "Our list of phases has no other structure of this formula, so none was compared."], "values": {"formation_energy_eV_per_atom": -0.949, "energy_above_hull_meV_per_atom": 12, "cohesive_energy_eV_per_atom": 5.17, "band_gap_eV": 0.0, "states_at_fermi_level_per_eV_per_atom": 0.65, "unenhanced_sommerfeld_coefficient_mJ_per_K2_per_mol_of_atoms": 1.54, "density_g_per_cm3": 9.78, "volume_Å3_per_atom": 18.56, "magnetic_order": "none", "formation_energy_with_spin_orbit_eV_per_atom": -0.953, "band_gap_with_spin_orbit_eV": 0.0, "states_at_fermi_level_with_spin_orbit_per_eV_per_atom": 0.61, "dimensions_of_bonding": 3, "is_polar": false, "nearest_neighbours_Å": {"Sc–Pt": 2.83, "Sc–Au": 2.88, "Sc–Ag": 2.89}, "neighbours": {"Sc1": "3 Au at 2.88 Å, 1 Ag at 2.92 Å, 4 Pt (3 at 2.92 and 1 at 2.97 Å) and 6 Sc (3 at 3.32 and 3 at 3.33 Å)", "Sc2": "4 Pt (1 at 2.83 and 3 at 2.85 Å), 1 Au at 2.88 Å, 3 Ag at 2.89 Å and 6 Sc (3 at 3.33 and 3 at 3.36 Å)", "Pt": "8 Sc at 2.83 to 2.97 Å, 3 Ag at 3.29 Å and 3 Au at 3.39 Å", "Ag": "8 Sc (6 at 2.89 and 2 at 2.92 Å) and 6 Pt at 3.29 Å", "Au": "8 Sc at 2.88 Å and 6 Pt at 3.39 Å"}, "lowest_mixture_of_other_formulas": [{"formula": "Sc3Pt2", "space_group": "P-3m1", "share_of_atoms": 0.312, "formation_energy_eV_per_atom": -1.157, "structure_is_from": "OQMD"}, {"formula": "ScPt", "space_group": "Cmcm", "share_of_atoms": 0.25, "formation_energy_eV_per_atom": -1.32, "structure_is_from": "OQMD"}, {"formula": "ScAu", "space_group": "Cmcm", "share_of_atoms": 0.25, "formation_energy_eV_per_atom": -0.86, "structure_is_by_analogy": true}, {"formula": "ScAg2", "space_group": "I4/mmm", "share_of_atoms": 0.188, "formation_energy_eV_per_atom": -0.292, "structure_is_from": "the Materials Project"}], "energy_above_that_mixture_meV_per_atom": 12}, "structure": {"cell": {"a": 4.71, "c": 23.181}, "sites": [["Sc", "6c", 0, 0, 0.1258], ["Sc", "6c", 0, 0, 0.376], ["Pt", "6c", 0, 0, 0.2537], ["Ag", "3a", 0, 0, 0], ["Au", "3b", 0, 0, 0.5]], "relaxed_in": "r²SCAN", "before_relaxation": {"source": "a calculated one from the Alexandria database", "space_group": "R-3m", "cell": {"a": 4.732, "c": 23.338}, "sites": [["Sc", "6c", 0, 0, 0.1256], ["Sc", "6c", 0, 0, 0.376], ["Pt", "6c", 0, 0, 0.2537], ["Ag", "3a", 0, 0, 0], ["Au", "3b", 0, 0, 0.5]]}}, "notes_on_the_results": {"notes": ["The ScPt in the mixture lies 15 meV per atom below a measured form, which is in space group Pm-3m (COD 1523662).", "The ScAu in the mixture lies 5 meV per atom below a measured form, which is in space group Pm-3m (COD 1510291).", "No lower state came from starting with parallel or opposed spins."]}, "run_times": {"relaxation_and_ground_state": ["The learned potential PET-MAD, first guess at the structure, which DFT may not use (8 atoms): 10 s on 4 vCPUs (AMD EPYC).", "r²SCAN single point, 16 runs: from 9 s (8 atoms, 64 k-points, spin-polarised) to 35 s (16 atoms, 128 k-points, spin-polarised, light settings) on 4 vCPUs (AMD EPYC), summing to 5.2 min.", "r²SCAN relaxation (8 atoms, 256 k-points, 5 steps): 22 s on 4 vCPUs (AMD EPYC).", "r²SCAN single point with band energies (8 atoms, 338 k-points, bands at 154 k-points): 7 s on 16 vCPUs (AMD EPYC).", "r²SCAN single point with density of states (8 atoms, 108 k-points, 864-point k-mesh for the density of states): 28 s on 4 vCPUs (Intel Xeon).", "r²SCAN+SOC single point with density of states (8 atoms, 108 k-points, 864-point k-mesh for the density of states): 16 s on 16 vCPUs (AMD EPYC).", "Together these used 31 vCPU-minutes."]}}